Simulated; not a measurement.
{"series": "on several surfaces: ZrCl₄ binds at X–H and loses Cl as HCl", "what_changes": "the surface", "about": "These values are gathered from the members' own records, and the series may have further members that aren't given here. A pair of members is compared in the methods that have both. The methods disagree on it if two put it in opposite orders, each by more than any stated margin, and it's otherwise too close to tell if one is within that margin. Signs are counted likewise. A percentage is null where the mean size is within the margin. Agreement between methods doesn't show that they're right.", "quantities": [{"quantity": "the barrier from the lowest earlier minimum on the surface to the saddle, in eV"}, {"quantity": "the largest rise on the whole way from the reactants to the products, any desorption included, in eV", "methods_and_checks": [{"for": ["Ge(100)-(2×1), with one H on each dimer atom"], "about": "Plane-wave PAW DFT on slabs in the DFT code, with no zero-point terms. A learned potential proposed the structures, r²SCAN+rVV10 converged them, and any other method is a single point on those. This sort of step hasn't been checked against measurements. Where 17 of our saddles' energies from the gas were set against experiments, mostly for small molecules on silicon and metals, r²SCAN+rVV10 was off by 0.38 eV on average (70% of their mean size), and too low in 16. On the same structures the error was 0.30 eV (55%) in rev-vdW-DF2, 0.28 eV (51%) in RPBE. RPBE has no dispersion term, so can put a state that dispersion binds, as it does a large adsorbed molecule, far too high. The methods' agreement is therefore also counted without it."}, {"for": ["Ge(100)-(2×1), with one OH and one H on each dimer, and every OH on the same side of the row", "TiN(111), with a full layer of NH in the places of the next N", "amorphous HfO₂ with 6.7 OH per nm²", "hydroxylated anatase TiO₂(001), with 4.7 terminal OH per nm²", "hydroxylated hexagonal La₂O₃(0001), with 10.0 OH per nm²", "hydroxylated monoclinic HfO₂(-111), with 2.3 terminal OH and 2.3 bridging OH per nm²", "hydroxylated wurtzite ZnO(0001), with 5.6 bridging OH per nm²", "hydroxylated wurtzite ZnO(10-10), with 3.0 terminal OH, 3.0 bridging OH and 3.0 H₂O per nm²", "hydroxylated α-Al₂O₃(0001), with 15.3 bridging OH per nm²", "hydroxylated β-Ga₂O₃(010), with 5.8 terminal OH and 5.8 bridging OH per nm²", "α-cristobalite SiO₂(101) with 4.9 single silanols per nm²"], "about": "Plane-wave PAW DFT on slabs in the DFT code, with no zero-point terms. A learned potential proposed the structures, r²SCAN+rVV10 converged them, and any other method is a single point on those. This sort of step missed our check against measurements. Against 4 measured apparent activation energies, of silanes with silica's OH and of water with Al–CH₃, with zero-point terms added, r²SCAN+rVV10 was off by 0.27 eV on average (31% of their mean size), and too low in 2. On the same structures the error was 0.26 eV (30%) in HSE06-D3(BJ), 0.28 eV (33%) in rev-vdW-DF2, 0.48 eV (56%) in RPBE. Of 5 differences over 0.3 eV between those cases, r²SCAN+rVV10 had the right sign in 3, and was off by 0.45 eV (55%) on average. One reference was measured in supercritical CO₂, and one is our slope through two measured rates. No barrier of a metal precursor, or on a nitride, was checked. As a rough test of energies, one molecule's ligand exchanges in r²SCAN+rVV10 released this share of a whole cycle's measured heat, which includes the film's condensation: 72% for Al₂O₃. RPBE has no dispersion term, so can put a state that dispersion binds, as it does a large adsorbed molecule, far too high. The methods' agreement is therefore also counted without it."}, {"for": ["Si(100)-(2×1), with one H on each dimer atom", "Si₀.₅Ge₀.₅(100)-(2×1), with one H on each dimer atom"], "about": "Plane-wave PAW DFT on slabs in the DFT code, with no zero-point terms. A learned potential proposed the structures, r²SCAN+rVV10 converged them, and any other method is a single point on those. This sort of step hasn't been checked against measurements. Where 17 of our saddles' energies from the gas were set against experiments, mostly for small molecules on silicon and metals, r²SCAN+rVV10 was off by 0.38 eV on average (70% of their mean size), and too low in 16. On the same structures the error was 0.30 eV (55%) in rev-vdW-DF2, 0.28 eV (51%) in RPBE. RPBE has no dispersion term, so can put a state that dispersion binds, as it does a large adsorbed molecule, far too high. The methods' agreement is therefore also counted without it. A value “on a cluster” is a hybrid's on the slab, corrected to the named method on a cluster that is cut from it, and so isn't independent of that hybrid's."}, {"for": ["β-Si₃N₄(0001) with 6.0 NH₂ and 6.0 NH per nm²"], "about": "Plane-wave PAW DFT on slabs in the DFT code, with no zero-point terms. A learned potential proposed the structures, r²SCAN+rVV10 converged them, and any other method is a single point on those. This sort of step missed our check against measurements. Against 4 measured apparent activation energies, of silanes with silica's OH and of water with Al–CH₃, with zero-point terms added, r²SCAN+rVV10 was off by 0.27 eV on average (31% of their mean size), and too low in 2. On the same structures the error was 0.26 eV (30%) in HSE06-D3(BJ), 0.28 eV (33%) in rev-vdW-DF2, 0.48 eV (56%) in RPBE. Of 5 differences over 0.3 eV between those cases, r²SCAN+rVV10 had the right sign in 3, and was off by 0.45 eV (55%) on average. One reference was measured in supercritical CO₂, and one is our slope through two measured rates. No barrier of a metal precursor, or on a nitride, was checked. As a rough test of energies, one molecule's ligand exchanges in r²SCAN+rVV10 released this share of a whole cycle's measured heat, which includes the film's condensation: 72% for Al₂O₃. RPBE has no dispersion term, so can put a state that dispersion binds, as it does a large adsorbed molecule, far too high. The methods' agreement is therefore also counted without it. A value “on a cluster” is a hybrid's on the slab, corrected to the named method on a cluster that is cut from it, and so isn't independent of that hybrid's."}], "members": [{"member": "Ge(100)-(2×1), with one H on each dimer atom", "r²SCAN+rVV10": 1.65, "HSE06-D3(BJ)": 1.62, "rev-vdW-DF2": 1.51, "RPBE": 1.86, "ωB97M-V": 1.77}, {"member": "Ge(100)-(2×1), with one OH and one H on each dimer, and every OH on the same side of the row", "r²SCAN+rVV10": 0.94, "HSE06-D3(BJ)": 0.91, "rev-vdW-DF2": 0.81, "RPBE": 0.76, "ωB97M-V": 0.95}, {"member": "Si(100)-(2×1), with one H on each dimer atom", "r²SCAN+rVV10": 1.86, "CCSD(T) on a cluster": 1.87, "HSE06-D3(BJ)": 1.78, "rev-vdW-DF2": 1.76, "RPBE": 2.16, "ωB97M-V": 1.96}, {"member": "Si₀.₅Ge₀.₅(100)-(2×1), with one H on each dimer atom", "r²SCAN+rVV10": 1.86, "CCSD(T) on a cluster": 1.87, "HSE06-D3(BJ)": 1.77, "rev-vdW-DF2": 1.74, "RPBE": 2.13, "ωB97M-V": 1.96}, {"member": "TiN(111), with a full layer of NH in the places of the next N", "r²SCAN+rVV10": 0.52, "rev-vdW-DF2": 0.46, "RPBE": 0.79}, {"member": "amorphous HfO₂ with 6.7 OH per nm²", "note": "Its own record lists a doubt. It lies at whichever site of one amorphous patch its own search chose, so a difference from another member can be that of their sites.", "r²SCAN+rVV10": 1.32, "HSE06-D3(BJ)": 1.29, "ωB97M-V": 1.43}, {"member": "hydroxylated anatase TiO₂(001), with 4.7 terminal OH per nm²", "note": "Its own record lists a doubt.", "r²SCAN+rVV10": 1.24, "HSE06-D3(BJ)": 1.05, "rev-vdW-DF2": 0.88, "RPBE": 1.08, "ωB97M-V": 1.46}, {"member": "hydroxylated hexagonal La₂O₃(0001), with 10.0 OH per nm²", "note": "Its own record lists a doubt. Its barrier is out of a deeper well, in which a ligand has passed to the surface. ", "r²SCAN+rVV10": 1.46, "HSE06-D3(BJ)": 1.56, "rev-vdW-DF2": 1.3, "RPBE": 0.84, "ωB97M-V": 1.4}, {"member": "hydroxylated monoclinic HfO₂(-111), with 2.3 terminal OH and 2.3 bridging OH per nm²", "note": "Its own record lists a doubt.", "r²SCAN+rVV10": 1.26, "HSE06-D3(BJ)": 1.25, "rev-vdW-DF2": 1.08}, {"member": "hydroxylated wurtzite ZnO(0001), with 5.6 bridging OH per nm²", "note": "No saddle was found, and the barrier is unknown."}, {"member": "hydroxylated wurtzite ZnO(10-10), with 3.0 terminal OH, 3.0 bridging OH and 3.0 H₂O per nm²", "note": "Its own record lists a doubt. Its saddle is very loose, or another motion's.", "r²SCAN+rVV10": 1.24, "HSE06-D3(BJ)": 1.3, "rev-vdW-DF2": 1.13, "RPBE": 1.13, "ωB97M-V": 1.41}, {"member": "hydroxylated α-Al₂O₃(0001), with 15.3 bridging OH per nm²", "note": "Its own record lists a doubt.", "r²SCAN+rVV10": 1.16, "HSE06-D3(BJ)": 1.2, "rev-vdW-DF2": 1.07, "RPBE": 1.06, "ωB97M-V": 1.28}, {"member": "hydroxylated β-Ga₂O₃(010), with 5.8 terminal OH and 5.8 bridging OH per nm²", "note": "Other bonds changed too, so its value isn't this step's."}, {"member": "α-cristobalite SiO₂(101) with 4.9 single silanols per nm²", "note": "Its own record lists a doubt.", "r²SCAN+rVV10": 0.75, "HSE06-D3(BJ)": 0.72, "rev-vdW-DF2": 0.65, "RPBE": 0.75, "ωB97M-V": 0.65}, {"member": "β-Si₃N₄(0001) with 6.0 NH₂ and 6.0 NH per nm²", "note": "Its own record lists a doubt. Its largest rise ends at a product far above its lowest.", "r²SCAN+rVV10": 1.32, "CCSD(T) on a cluster": 1.11, "HSE06-D3(BJ)": 1.39, "rev-vdW-DF2": 1.29, "RPBE": 1.35, "ωB97M-V": 1.16}], "agreement": {"margin": 0.03, "all methods but RPBE and CCSD(T) on a cluster": {"on_each_member's_sign": {"agree": 13, "disagree": 0}, "on_each_pair's_order": {"agree": 61, "disagree": 7, "too_close_to_tell": 9}}, "all methods": {"on_each_member's_sign": {"agree": 13, "disagree": 0}, "on_each_pair's_order": {"agree": 57, "disagree": 11, "too_close_to_tell": 9}}, "HSE06-D3(BJ) against r²SCAN+rVV10": {"on_each_member's_sign": {"agree": 12, "disagree": 0}, "on_each_pair's_order": {"agree": 59, "disagree": 1, "too_close_to_tell": 6}, "mean_difference": -0.0183, "mean_absolute_difference_as_percent_of_the_mean_size": 4.7, "mean_absolute_difference_in_changes_between_members_as_percent_of_their_mean_size": 23.8}, "rev-vdW-DF2 against r²SCAN+rVV10": {"on_each_member's_sign": {"agree": 12, "disagree": 0}, "on_each_pair's_order": {"agree": 59, "disagree": 1, "too_close_to_tell": 6}, "mean_difference": -0.132, "mean_absolute_difference_as_percent_of_the_mean_size": 10.4, "mean_absolute_difference_in_changes_between_members_as_percent_of_their_mean_size": 17.5}, "ωB97M-V against r²SCAN+rVV10": {"on_each_member's_sign": {"agree": 11, "disagree": 0}, "on_each_pair's_order": {"agree": 44, "disagree": 4, "too_close_to_tell": 7}, "mean_difference": 0.0573, "mean_absolute_difference_as_percent_of_the_mean_size": 8.6, "mean_absolute_difference_in_changes_between_members_as_percent_of_their_mean_size": 33.4}, "RPBE against r²SCAN+rVV10": {"on_each_member's_sign": {"agree": 11, "disagree": 0}, "on_each_pair's_order": {"agree": 45, "disagree": 5, "too_close_to_tell": 5}, "mean_difference": -0.00818, "mean_absolute_difference_as_percent_of_the_mean_size": 16.1, "mean_absolute_difference_in_changes_between_members_as_percent_of_their_mean_size": 60.6}, "CCSD(T) on a cluster against r²SCAN+rVV10": {"on_each_member's_sign": {"agree": 3, "disagree": 0}, "on_each_pair's_order": {"agree": 2, "disagree": 0, "too_close_to_tell": 1}, "mean_difference": -0.0633, "mean_absolute_difference_as_percent_of_the_mean_size": 4.6, "mean_absolute_difference_in_changes_between_members_as_percent_of_their_mean_size": 40.7}}}, {"quantity": "the saddle's energy from the gas, in eV"}, {"quantity": "the adsorption energy, in eV", "methods_and_checks": [{"for": ["Ge(100)-(2×1), with one H on each dimer atom"], "about": "Plane-wave PAW DFT on slabs in the DFT code, with no zero-point terms. A learned potential proposed the structures, r²SCAN+rVV10 converged them, and any other method is a single point on those. This sort of step hasn't been checked against measurements. Where 17 of our saddles' energies from the gas were set against experiments, mostly for small molecules on silicon and metals, r²SCAN+rVV10 was off by 0.38 eV on average (70% of their mean size), and too low in 16. On the same structures the error was 0.30 eV (55%) in rev-vdW-DF2, 0.28 eV (51%) in RPBE. RPBE has no dispersion term, so can put a state that dispersion binds, as it does a large adsorbed molecule, far too high. The methods' agreement is therefore also counted without it."}, {"for": ["Ge(100)-(2×1), with one OH and one H on each dimer, and every OH on the same side of the row", "TiN(111), with a full layer of NH in the places of the next N", "amorphous HfO₂ with 6.7 OH per nm²", "hydroxylated anatase TiO₂(001), with 4.7 terminal OH per nm²", "hydroxylated hexagonal La₂O₃(0001), with 10.0 OH per nm²", "hydroxylated monoclinic HfO₂(-111), with 2.3 terminal OH and 2.3 bridging OH per nm²", "hydroxylated wurtzite ZnO(0001), with 5.6 bridging OH per nm²", "hydroxylated wurtzite ZnO(10-10), with 3.0 terminal OH, 3.0 bridging OH and 3.0 H₂O per nm²", "hydroxylated α-Al₂O₃(0001), with 15.3 bridging OH per nm²", "hydroxylated β-Ga₂O₃(010), with 5.8 terminal OH and 5.8 bridging OH per nm²", "α-cristobalite SiO₂(101) with 4.9 single silanols per nm²"], "about": "Plane-wave PAW DFT on slabs in the DFT code, with no zero-point terms. A learned potential proposed the structures, r²SCAN+rVV10 converged them, and any other method is a single point on those. This sort of step missed our check against measurements. Against 4 measured apparent activation energies, of silanes with silica's OH and of water with Al–CH₃, with zero-point terms added, r²SCAN+rVV10 was off by 0.27 eV on average (31% of their mean size), and too low in 2. On the same structures the error was 0.26 eV (30%) in HSE06-D3(BJ), 0.28 eV (33%) in rev-vdW-DF2, 0.48 eV (56%) in RPBE. Of 5 differences over 0.3 eV between those cases, r²SCAN+rVV10 had the right sign in 3, and was off by 0.45 eV (55%) on average. One reference was measured in supercritical CO₂, and one is our slope through two measured rates. No barrier of a metal precursor, or on a nitride, was checked. As a rough test of energies, one molecule's ligand exchanges in r²SCAN+rVV10 released this share of a whole cycle's measured heat, which includes the film's condensation: 72% for Al₂O₃. RPBE has no dispersion term, so can put a state that dispersion binds, as it does a large adsorbed molecule, far too high. The methods' agreement is therefore also counted without it."}, {"for": ["Si(100)-(2×1), with one H on each dimer atom", "Si₀.₅Ge₀.₅(100)-(2×1), with one H on each dimer atom"], "about": "Plane-wave PAW DFT on slabs in the DFT code, with no zero-point terms. A learned potential proposed the structures, r²SCAN+rVV10 converged them, and any other method is a single point on those. This sort of step hasn't been checked against measurements. Where 17 of our saddles' energies from the gas were set against experiments, mostly for small molecules on silicon and metals, r²SCAN+rVV10 was off by 0.38 eV on average (70% of their mean size), and too low in 16. On the same structures the error was 0.30 eV (55%) in rev-vdW-DF2, 0.28 eV (51%) in RPBE. RPBE has no dispersion term, so can put a state that dispersion binds, as it does a large adsorbed molecule, far too high. The methods' agreement is therefore also counted without it. A value “on a cluster” is a hybrid's on the slab, corrected to the named method on a cluster that is cut from it, and so isn't independent of that hybrid's."}, {"for": ["β-Si₃N₄(0001) with 6.0 NH₂ and 6.0 NH per nm²"], "about": "Plane-wave PAW DFT on slabs in the DFT code, with no zero-point terms. A learned potential proposed the structures, r²SCAN+rVV10 converged them, and any other method is a single point on those. This sort of step missed our check against measurements. Against 4 measured apparent activation energies, of silanes with silica's OH and of water with Al–CH₃, with zero-point terms added, r²SCAN+rVV10 was off by 0.27 eV on average (31% of their mean size), and too low in 2. On the same structures the error was 0.26 eV (30%) in HSE06-D3(BJ), 0.28 eV (33%) in rev-vdW-DF2, 0.48 eV (56%) in RPBE. Of 5 differences over 0.3 eV between those cases, r²SCAN+rVV10 had the right sign in 3, and was off by 0.45 eV (55%) on average. One reference was measured in supercritical CO₂, and one is our slope through two measured rates. No barrier of a metal precursor, or on a nitride, was checked. As a rough test of energies, one molecule's ligand exchanges in r²SCAN+rVV10 released this share of a whole cycle's measured heat, which includes the film's condensation: 72% for Al₂O₃. RPBE has no dispersion term, so can put a state that dispersion binds, as it does a large adsorbed molecule, far too high. The methods' agreement is therefore also counted without it. A value “on a cluster” is a hybrid's on the slab, corrected to the named method on a cluster that is cut from it, and so isn't independent of that hybrid's."}], "members": [{"member": "Ge(100)-(2×1), with one H on each dimer atom", "r²SCAN+rVV10": -0.57, "HSE06-D3(BJ)": -0.81, "rev-vdW-DF2": -0.48, "RPBE": 0.51, "ωB97M-V": -0.69}, {"member": "Ge(100)-(2×1), with one OH and one H on each dimer, and every OH on the same side of the row", "r²SCAN+rVV10": -1.63, "HSE06-D3(BJ)": -1.74, "rev-vdW-DF2": -1.4, "RPBE": -0.11, "ωB97M-V": -1.84}, {"member": "Si(100)-(2×1), with one H on each dimer atom", "r²SCAN+rVV10": -0.47, "CCSD(T) on a cluster": -0.58, "HSE06-D3(BJ)": -0.71, "rev-vdW-DF2": -0.44, "RPBE": 0.5, "ωB97M-V": -0.6}, {"member": "Si₀.₅Ge₀.₅(100)-(2×1), with one H on each dimer atom", "r²SCAN+rVV10": -0.51, "CCSD(T) on a cluster": -0.61, "HSE06-D3(BJ)": -0.75, "rev-vdW-DF2": -0.45, "RPBE": 0.48, "ωB97M-V": -0.63}, {"member": "TiN(111), with a full layer of NH in the places of the next N", "r²SCAN+rVV10": -1.65, "rev-vdW-DF2": -1.43, "RPBE": 0.32}, {"member": "amorphous HfO₂ with 6.7 OH per nm²", "note": "Its own record lists a doubt. It lies at whichever site of one amorphous patch its own search chose, so a difference from another member can be that of their sites.", "r²SCAN+rVV10": -2.75, "HSE06-D3(BJ)": -2.95, "rev-vdW-DF2": -2.3, "RPBE": -0.86, "ωB97M-V": -2.93}, {"member": "hydroxylated anatase TiO₂(001), with 4.7 terminal OH per nm²", "note": "Its own record lists a doubt.", "r²SCAN+rVV10": -1.87, "HSE06-D3(BJ)": -1.83, "rev-vdW-DF2": -1.24, "RPBE": 1.08, "ωB97M-V": -2.03}, {"member": "hydroxylated hexagonal La₂O₃(0001), with 10.0 OH per nm²", "note": "Its own record lists a doubt. In its adsorbed state a bond of the surface's own has already changed. Its barrier is out of a deeper well, in which a ligand has passed to the surface. ", "r²SCAN+rVV10": -3.68, "HSE06-D3(BJ)": -4.04, "rev-vdW-DF2": -3.22, "RPBE": -1.79, "ωB97M-V": -3.92}, {"member": "hydroxylated monoclinic HfO₂(-111), with 2.3 terminal OH and 2.3 bridging OH per nm²", "note": "Its own record lists a doubt. In its adsorbed state a bond of the surface's own has already changed.", "r²SCAN+rVV10": -3.03, "HSE06-D3(BJ)": -3.27, "rev-vdW-DF2": -2.49, "RPBE": -0.48, "ωB97M-V": -3.22}, {"member": "hydroxylated wurtzite ZnO(0001), with 5.6 bridging OH per nm²", "note": "Its own record lists a doubt. A deeper minimum, in which a bond had already parted, isn't counted. Its path starts with a bond already parted, so its barrier may be only a later part's. ", "r²SCAN+rVV10": -3.53, "HSE06-D3(BJ)": -3.87, "rev-vdW-DF2": -3.15, "RPBE": -2.06, "ωB97M-V": -3.7}, {"member": "hydroxylated wurtzite ZnO(10-10), with 3.0 terminal OH, 3.0 bridging OH and 3.0 H₂O per nm²", "note": "Its own record lists a doubt. In its adsorbed state a bond of the surface's own has already changed.", "r²SCAN+rVV10": -2.27, "HSE06-D3(BJ)": -2.35, "rev-vdW-DF2": -1.8, "RPBE": -0.38, "ωB97M-V": -2.49}, {"member": "hydroxylated α-Al₂O₃(0001), with 15.3 bridging OH per nm²", "note": "Its own record lists a doubt.", "r²SCAN+rVV10": -2.69, "HSE06-D3(BJ)": -2.97, "rev-vdW-DF2": -2.4, "RPBE": -0.63, "ωB97M-V": -2.87}, {"member": "hydroxylated β-Ga₂O₃(010), with 5.8 terminal OH and 5.8 bridging OH per nm²", "note": "Its own record lists a doubt. Its largest rise ends at a product far above its lowest.", "r²SCAN+rVV10": -2.45, "HSE06-D3(BJ)": -2.57, "rev-vdW-DF2": -2.08, "RPBE": -0.78, "ωB97M-V": -2.57}, {"member": "α-cristobalite SiO₂(101) with 4.9 single silanols per nm²", "note": "Its own record lists a doubt.", "r²SCAN+rVV10": -1.18, "HSE06-D3(BJ)": -1.22, "rev-vdW-DF2": -0.94, "RPBE": 0.19, "ωB97M-V": -1.24}, {"member": "β-Si₃N₄(0001) with 6.0 NH₂ and 6.0 NH per nm²", "note": "Its own record lists a doubt. In its adsorbed state a bond of the surface's own has already changed. Its largest rise ends at a product far above its lowest.", "r²SCAN+rVV10": -1.54, "CCSD(T) on a cluster": -1.54, "HSE06-D3(BJ)": -1.81, "rev-vdW-DF2": -1.35, "RPBE": -0.24, "ωB97M-V": -1.58}], "agreement": {"margin": 0.03, "all methods but RPBE and CCSD(T) on a cluster": {"on_each_member's_sign": {"agree": 15, "disagree": 0}, "on_each_pair's_order": {"agree": 97, "disagree": 5, "too_close_to_tell": 3}}, "all methods": {"on_each_member's_sign": {"agree": 9, "disagree": 6}, "on_each_pair's_order": {"agree": 85, "disagree": 16, "too_close_to_tell": 4}}, "rev-vdW-DF2 against r²SCAN+rVV10": {"on_each_member's_sign": {"agree": 15, "disagree": 0}, "on_each_pair's_order": {"agree": 98, "disagree": 4, "too_close_to_tell": 3}, "mean_difference": 0.31, "mean_absolute_difference_as_percent_of_the_mean_size": 15.6, "mean_absolute_difference_in_changes_between_members_as_percent_of_their_mean_size": 17.2}, "HSE06-D3(BJ) against r²SCAN+rVV10": {"on_each_member's_sign": {"agree": 14, "disagree": 0}, "on_each_pair's_order": {"agree": 88, "disagree": 1, "too_close_to_tell": 2}, "mean_difference": -0.194, "mean_absolute_difference_as_percent_of_the_mean_size": 9.9, "mean_absolute_difference_in_changes_between_members_as_percent_of_their_mean_size": 10.4}, "ωB97M-V against r²SCAN+rVV10": {"on_each_member's_sign": {"agree": 14, "disagree": 0}, "on_each_pair's_order": {"agree": 90, "disagree": 0, "too_close_to_tell": 1}, "mean_difference": -0.153, "mean_absolute_difference_as_percent_of_the_mean_size": 7.6, "mean_absolute_difference_in_changes_between_members_as_percent_of_their_mean_size": 5.2}, "RPBE against r²SCAN+rVV10": {"on_each_member's_sign": {"agree": 9, "disagree": 6}, "on_each_pair's_order": {"agree": 86, "disagree": 15, "too_close_to_tell": 4}, "mean_difference": 1.7, "mean_absolute_difference_as_percent_of_the_mean_size": 85.7, "mean_absolute_difference_in_changes_between_members_as_percent_of_their_mean_size": 51.7}, "CCSD(T) on a cluster against r²SCAN+rVV10": {"on_each_member's_sign": {"agree": 3, "disagree": 0}, "on_each_pair's_order": {"agree": 2, "disagree": 0, "too_close_to_tell": 1}, "mean_difference": -0.07, "mean_absolute_difference_as_percent_of_the_mean_size": 8.3, "mean_absolute_difference_in_changes_between_members_as_percent_of_their_mean_size": 10.3}}}, {"quantity": "the reaction energy, in eV", "methods_and_checks": [{"for": ["Ge(100)-(2×1), with one H on each dimer atom"], "about": "Plane-wave PAW DFT on slabs in the DFT code, with no zero-point terms. A learned potential proposed the structures, r²SCAN+rVV10 converged them, and any other method is a single point on those. This sort of step hasn't been checked against measurements. Where 17 of our saddles' energies from the gas were set against experiments, mostly for small molecules on silicon and metals, r²SCAN+rVV10 was off by 0.38 eV on average (70% of their mean size), and too low in 16. On the same structures the error was 0.30 eV (55%) in rev-vdW-DF2, 0.28 eV (51%) in RPBE. RPBE has no dispersion term, so can put a state that dispersion binds, as it does a large adsorbed molecule, far too high. The methods' agreement is therefore also counted without it."}, {"for": ["Ge(100)-(2×1), with one OH and one H on each dimer, and every OH on the same side of the row", "TiN(111), with a full layer of NH in the places of the next N", "amorphous HfO₂ with 6.7 OH per nm²", "hydroxylated anatase TiO₂(001), with 4.7 terminal OH per nm²", "hydroxylated hexagonal La₂O₃(0001), with 10.0 OH per nm²", "hydroxylated monoclinic HfO₂(-111), with 2.3 terminal OH and 2.3 bridging OH per nm²", "hydroxylated wurtzite ZnO(0001), with 5.6 bridging OH per nm²", "hydroxylated wurtzite ZnO(10-10), with 3.0 terminal OH, 3.0 bridging OH and 3.0 H₂O per nm²", "hydroxylated α-Al₂O₃(0001), with 15.3 bridging OH per nm²", "hydroxylated β-Ga₂O₃(010), with 5.8 terminal OH and 5.8 bridging OH per nm²", "α-cristobalite SiO₂(101) with 4.9 single silanols per nm²"], "about": "Plane-wave PAW DFT on slabs in the DFT code, with no zero-point terms. A learned potential proposed the structures, r²SCAN+rVV10 converged them, and any other method is a single point on those. This sort of step missed our check against measurements. Against 4 measured apparent activation energies, of silanes with silica's OH and of water with Al–CH₃, with zero-point terms added, r²SCAN+rVV10 was off by 0.27 eV on average (31% of their mean size), and too low in 2. On the same structures the error was 0.26 eV (30%) in HSE06-D3(BJ), 0.28 eV (33%) in rev-vdW-DF2, 0.48 eV (56%) in RPBE. Of 5 differences over 0.3 eV between those cases, r²SCAN+rVV10 had the right sign in 3, and was off by 0.45 eV (55%) on average. One reference was measured in supercritical CO₂, and one is our slope through two measured rates. No barrier of a metal precursor, or on a nitride, was checked. As a rough test of energies, one molecule's ligand exchanges in r²SCAN+rVV10 released this share of a whole cycle's measured heat, which includes the film's condensation: 72% for Al₂O₃. RPBE has no dispersion term, so can put a state that dispersion binds, as it does a large adsorbed molecule, far too high. The methods' agreement is therefore also counted without it."}, {"for": ["Si(100)-(2×1), with one H on each dimer atom", "Si₀.₅Ge₀.₅(100)-(2×1), with one H on each dimer atom"], "about": "Plane-wave PAW DFT on slabs in the DFT code, with no zero-point terms. A learned potential proposed the structures, r²SCAN+rVV10 converged them, and any other method is a single point on those. This sort of step hasn't been checked against measurements. Where 17 of our saddles' energies from the gas were set against experiments, mostly for small molecules on silicon and metals, r²SCAN+rVV10 was off by 0.38 eV on average (70% of their mean size), and too low in 16. On the same structures the error was 0.30 eV (55%) in rev-vdW-DF2, 0.28 eV (51%) in RPBE. RPBE has no dispersion term, so can put a state that dispersion binds, as it does a large adsorbed molecule, far too high. The methods' agreement is therefore also counted without it. A value “on a cluster” is a hybrid's on the slab, corrected to the named method on a cluster that is cut from it, and so isn't independent of that hybrid's."}, {"for": ["β-Si₃N₄(0001) with 6.0 NH₂ and 6.0 NH per nm²"], "about": "Plane-wave PAW DFT on slabs in the DFT code, with no zero-point terms. A learned potential proposed the structures, r²SCAN+rVV10 converged them, and any other method is a single point on those. This sort of step missed our check against measurements. Against 4 measured apparent activation energies, of silanes with silica's OH and of water with Al–CH₃, with zero-point terms added, r²SCAN+rVV10 was off by 0.27 eV on average (31% of their mean size), and too low in 2. On the same structures the error was 0.26 eV (30%) in HSE06-D3(BJ), 0.28 eV (33%) in rev-vdW-DF2, 0.48 eV (56%) in RPBE. Of 5 differences over 0.3 eV between those cases, r²SCAN+rVV10 had the right sign in 3, and was off by 0.45 eV (55%) on average. One reference was measured in supercritical CO₂, and one is our slope through two measured rates. No barrier of a metal precursor, or on a nitride, was checked. As a rough test of energies, one molecule's ligand exchanges in r²SCAN+rVV10 released this share of a whole cycle's measured heat, which includes the film's condensation: 72% for Al₂O₃. RPBE has no dispersion term, so can put a state that dispersion binds, as it does a large adsorbed molecule, far too high. The methods' agreement is therefore also counted without it. A value “on a cluster” is a hybrid's on the slab, corrected to the named method on a cluster that is cut from it, and so isn't independent of that hybrid's."}], "members": [{"member": "Ge(100)-(2×1), with one H on each dimer atom", "r²SCAN+rVV10": 1.08, "HSE06-D3(BJ)": 0.8, "rev-vdW-DF2": 1.03, "RPBE": 1.47, "ωB97M-V": 1.08}, {"member": "Ge(100)-(2×1), with one OH and one H on each dimer, and every OH on the same side of the row", "r²SCAN+rVV10": -0.69, "HSE06-D3(BJ)": -0.83, "rev-vdW-DF2": -0.59, "RPBE": 0.36, "ωB97M-V": -0.89}, {"member": "Si(100)-(2×1), with one H on each dimer atom", "r²SCAN+rVV10": 1.39, "CCSD(T) on a cluster": 1.29, "HSE06-D3(BJ)": 1.07, "rev-vdW-DF2": 1.32, "RPBE": 1.78, "ωB97M-V": 1.36}, {"member": "Si₀.₅Ge₀.₅(100)-(2×1), with one H on each dimer atom", "r²SCAN+rVV10": 1.35, "CCSD(T) on a cluster": 1.25, "HSE06-D3(BJ)": 1.02, "rev-vdW-DF2": 1.29, "RPBE": 1.78, "ωB97M-V": 1.33}, {"member": "TiN(111), with a full layer of NH in the places of the next N", "r²SCAN+rVV10": -1.15, "rev-vdW-DF2": -1.02, "RPBE": 0.09}, {"member": "amorphous HfO₂ with 6.7 OH per nm²", "note": "Its own record lists a doubt. It lies at whichever site of one amorphous patch its own search chose, so a difference from another member can be that of their sites.", "r²SCAN+rVV10": -1.5, "HSE06-D3(BJ)": -1.69, "rev-vdW-DF2": -1.22, "RPBE": -0.31, "ωB97M-V": -1.67}, {"member": "hydroxylated anatase TiO₂(001), with 4.7 terminal OH per nm²", "note": "Its own record lists a doubt.", "r²SCAN+rVV10": -0.74, "HSE06-D3(BJ)": -0.97, "rev-vdW-DF2": -0.58, "RPBE": 0.05, "ωB97M-V": -0.91}, {"member": "hydroxylated hexagonal La₂O₃(0001), with 10.0 OH per nm²", "note": "Its own record lists a doubt. Its barrier is out of a deeper well, in which a ligand has passed to the surface. ", "r²SCAN+rVV10": -2.73, "HSE06-D3(BJ)": -3.08, "rev-vdW-DF2": -2.41, "RPBE": -1.28, "ωB97M-V": -2.88}, {"member": "hydroxylated monoclinic HfO₂(-111), with 2.3 terminal OH and 2.3 bridging OH per nm²", "note": "Its own record lists a doubt.", "r²SCAN+rVV10": -1.77, "HSE06-D3(BJ)": -2.02, "rev-vdW-DF2": -1.41, "RPBE": -0.1, "ωB97M-V": -1.97}, {"member": "hydroxylated wurtzite ZnO(0001), with 5.6 bridging OH per nm²", "note": "Its own record lists a doubt. A deeper minimum, in which a bond had already parted, isn't counted. Its path starts with a bond already parted, so its barrier may be only a later part's. ", "r²SCAN+rVV10": -2.36, "HSE06-D3(BJ)": -2.69, "rev-vdW-DF2": -2.1, "RPBE": -1.25, "ωB97M-V": -2.49}, {"member": "hydroxylated wurtzite ZnO(10-10), with 3.0 terminal OH, 3.0 bridging OH and 3.0 H₂O per nm²", "note": "Its own record lists a doubt. In RPBE another of its products lies lower.", "r²SCAN+rVV10": -1.15, "HSE06-D3(BJ)": -1.18, "rev-vdW-DF2": -0.7, "RPBE": 0.54, "ωB97M-V": -1.39}, {"member": "hydroxylated α-Al₂O₃(0001), with 15.3 bridging OH per nm²", "note": "Its own record lists a doubt.", "r²SCAN+rVV10": -1.8, "HSE06-D3(BJ)": -2.11, "rev-vdW-DF2": -1.64, "RPBE": -0.56, "ωB97M-V": -2.01}, {"member": "hydroxylated β-Ga₂O₃(010), with 5.8 terminal OH and 5.8 bridging OH per nm²", "note": "Its own record lists a doubt. Its largest rise ends at a product far above its lowest.", "r²SCAN+rVV10": -2.01, "HSE06-D3(BJ)": -2.15, "rev-vdW-DF2": -1.68, "RPBE": -0.54, "ωB97M-V": -2.22}, {"member": "α-cristobalite SiO₂(101) with 4.9 single silanols per nm²", "note": "Its own record lists a doubt.", "r²SCAN+rVV10": -0.62, "HSE06-D3(BJ)": -0.72, "rev-vdW-DF2": -0.49, "RPBE": 0.16, "ωB97M-V": -0.74}, {"member": "β-Si₃N₄(0001) with 6.0 NH₂ and 6.0 NH per nm²", "note": "Its own record lists a doubt. Its largest rise ends at a product far above its lowest.", "r²SCAN+rVV10": -0.76, "HSE06-D3(BJ)": -1.06, "rev-vdW-DF2": -0.56, "RPBE": 0.57, "ωB97M-V": -0.97}], "agreement": {"margin": 0.03, "all methods but RPBE and CCSD(T) on a cluster": {"on_each_member's_sign": {"agree": 15, "disagree": 0}, "on_each_pair's_order": {"agree": 99, "disagree": 0, "too_close_to_tell": 6}}, "all methods": {"on_each_member's_sign": {"agree": 9, "disagree": 6}, "on_each_pair's_order": {"agree": 89, "disagree": 9, "too_close_to_tell": 7}}, "rev-vdW-DF2 against r²SCAN+rVV10": {"on_each_member's_sign": {"agree": 15, "disagree": 0}, "on_each_pair's_order": {"agree": 99, "disagree": 0, "too_close_to_tell": 6}, "mean_difference": 0.18, "mean_absolute_difference_as_percent_of_the_mean_size": 14.5, "mean_absolute_difference_in_changes_between_members_as_percent_of_their_mean_size": 12.7}, "HSE06-D3(BJ) against r²SCAN+rVV10": {"on_each_member's_sign": {"agree": 14, "disagree": 0}, "on_each_pair's_order": {"agree": 89, "disagree": 0, "too_close_to_tell": 2}, "mean_difference": -0.236, "mean_absolute_difference_as_percent_of_the_mean_size": 16.5, "mean_absolute_difference_in_changes_between_members_as_percent_of_their_mean_size": 7.6}, "ωB97M-V against r²SCAN+rVV10": {"on_each_member's_sign": {"agree": 14, "disagree": 0}, "on_each_pair's_order": {"agree": 87, "disagree": 0, "too_close_to_tell": 4}, "mean_difference": -0.147, "mean_absolute_difference_as_percent_of_the_mean_size": 10.3, "mean_absolute_difference_in_changes_between_members_as_percent_of_their_mean_size": 5.7}, "RPBE against r²SCAN+rVV10": {"on_each_member's_sign": {"agree": 9, "disagree": 6}, "on_each_pair's_order": {"agree": 90, "disagree": 8, "too_close_to_tell": 7}, "mean_difference": 1.08, "mean_absolute_difference_as_percent_of_the_mean_size": 76.9, "mean_absolute_difference_in_changes_between_members_as_percent_of_their_mean_size": 35.1}, "CCSD(T) on a cluster against r²SCAN+rVV10": {"on_each_member's_sign": {"agree": 2, "disagree": 0}, "on_each_pair's_order": {"agree": 1, "disagree": 0}, "mean_difference": -0.1, "mean_absolute_difference_as_percent_of_the_mean_size": 7.3, "mean_absolute_difference_in_changes_between_members_as_percent_of_their_mean_size": 0.0}}}]}